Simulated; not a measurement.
{"formula": "AgBiP2Se6", "space_group": "R-3", "property": "relaxed structure and formation energy", "method": {"name": "r²SCAN+rVV10", "program": "dft", "known_error": "On layered crystals in our tests, it missed measured formation enthalpies by 0.08 eV per atom and volumes by 1.9% on average. Its competing phases and elements may have used any of our builds. Put on one zero, their energies agreed within 0.13 meV per atom in nine of ten, but about one magnetic run in fifty ended in another state."}, "notes": ["The values with spin–orbit coupling rest on a further run, with no atom moved. All the others leave it out. In our tests on four compounds of Pb, formation energies lay 0.12 eV per atom below measured enthalpies on average without the coupling, and 0.03 below with it.", "The hull is built from a list of measured and predicted phases of these elements, in the same method. Most of those were relaxed by a learned potential and then loosely by DFT, which in a few left the potential's cell as it was.", "In our tests the cohesive energies of 22 transition metals missed by 0.4 eV per atom on average, and a compound carries its elements' errors in proportion.", "Without spin–orbit coupling, which lowers free atoms of Tl, Pb, Bi and Po, the cohesive energy is too high.", "A label such as P1 counts that element's sites, in the structure's order.", "Our list of phases has no other structure of this formula, so none was compared.", "r²SCAN+rVV10 puts Cu's and Ag's filled d levels too high, so such a compound's gap is typically 0.6 to 1.1 eV too narrow, and can close.", "With spin–orbit coupling a gap in r²SCAN+rVV10 is usually too narrow, so it needn't be nearer the real one than the gap without."], "caution": "Some of these results are doubtful; see the notes after them.", "structure": {"cell": {"a": 6.665, "c": 40.044}, "sites": [["Ag", "6c", 0, 0, 0.0932], ["Bi", "6c", 0, 0, 0.4125], ["P", "6c", 0, 0, 0.2223], ["P", "6c", 0, 0, 0.2789], ["Se", "18f", 0.0009, 0.3746, 0.6274], ["Se", "18f", 0.0113, 0.6475, 0.8716]], "relaxed_in": "r²SCAN+rVV10", "before_relaxation": {"source": "a measured one from the Crystallography Open Database", "space_group": "R-3", "cell": {"a": 6.652, "c": 39.615}, "sites": [["Ag", "6c", 0, 0, 0.0944], ["Bi", "6c", 0, 0, 0.412], ["P", "6c", 0, 0, 0.2221], ["P", "6c", 0, 0, 0.279], ["Se", "18f", 0.0012, 0.3761, 0.6278], ["Se", "18f", 0.0098, 0.6437, 0.8712]]}}, "values": {"formation_energy_eV_per_atom": -0.238, "energy_above_hull_meV_per_atom": 0, "cohesive_energy_eV_per_atom": 3.14, "band_gap_eV": 1.64, "gap_is_direct": false, "least_direct_gap_eV": 1.67, "density_g_per_cm3": 5.52, "volume_Å3_per_atom": 25.67, "magnetic_order": "none", "formation_energy_with_spin_orbit_eV_per_atom": -0.21, "band_gap_with_spin_orbit_eV": 1.28, "least_direct_gap_with_spin_orbit_eV": 1.29, "dimensions_of_bonding": 2, "is_polar": false, "nearest_neighbours_Å": {"P–Se": 2.19, "Ag–Se": 2.77, "Bi–Se": 2.95}, "neighbours": {"Ag": "6 Se (3 at 2.77 and 3 at 3.01 Å) [AgSe₆ octahedron, angles 74 to 98°]", "Bi": "6 Se (3 at 2.95 and 3 at 2.96 Å) [BiSe₆ octahedron, angles 80 to 95°]", "P1": "3 Se at 2.20 Å and 1 P at 2.27 Å", "P2": "3 Se at 2.19 Å and 1 P at 2.27 Å", "Se1": "1 P at 2.19 Å, 1 Bi at 2.96 Å and 1 Ag at 3.01 Å", "Se2": "1 P at 2.20 Å, 1 Ag at 2.77 Å and 1 Bi at 2.95 Å"}, "shortest_distances_of_other_pairs_Å": {"Ag–Bi": 3.89}, "lowest_mixture_of_other_formulas": [{"formula": "Bi4(P2Se6)3", "space_group": "P2_1/c", "share_of_atoms": 0.7, "formation_energy_eV_per_atom": -0.247, "structure_is_from": "the Materials Project"}, {"formula": "Ag2PSe3", "space_group": "P2_12_12_1", "share_of_atoms": 0.3, "formation_energy_eV_per_atom": -0.162, "structure_is_from": "the Materials Project"}], "energy_above_that_mixture_meV_per_atom": -17}, "measured": ["Measured at an unlisted temperature: a = 6.652 Å and c = 39.615 Å (Gave et al., Inorganic Chemistry, 2005; COD 4327327). The relaxed volume is 1.5% larger. In the measured cell, the relaxed fractional coordinates put every atom within 0.05 Å of its measured place.", "The measured band gap is 1.6 eV, an indirect gap, at 20 K, by optical transmission, on a thin flake, taken here to be of the form with space group R-3 (Ummah et al., Advanced Science, 2025).", "The measured least direct gap is 1.67 eV, at 20 K, by thermoreflectance, on a thin flake (Ummah et al., Advanced Science, 2025).", "The measured highest Raman-active phonon that isn't an LO mode is 461 cm⁻¹, at room temperature, by Raman spectroscopy, on a thin flake (Ummah et al., Advanced Science, 2025).", "A measured gap includes the effects of vibrations and of spin–orbit coupling, which usually narrow it, and an optical one is lower again by the exciton's binding. Where the gap is indirect, a value that isn't said to be direct or indirect may be the lowest direct gap.", "Measured: band gap 1.44 eV (single crystal, optical transmission).", "Measured: band gap 1.4 eV (powder, 295 K, diffuse reflectance).", "Measured: smallest direct gap 1.67 eV (20 K, micro-thermoreflectance).", "Measured: volume 25.30 Å³/atom (293 K, diffraction)."], "notes_on_the_results": {"notes": ["DFT reaches this structure both by itself and after a learned potential has taken the relaxation's first steps. No distortion of lower symmetry was looked for, except any that an order of spins or orbitals brings, so the crystal may be unstable against one.", "Through its 6 Se, Ag shares edges with 3 Bi, and corners with 6 P. Through its 6 Se, Bi shares edges with 3 Ag, and corners with 6 P. Through its 3 Se, each P shares corners with 3 Ag and 3 Bi.", "The strongest bonds, judged by their lengths, form layers, and the shortest contact between those is Se–Se at 3.77 Å.", "The formation energy is relative to fcc Ag, rhombohedral Bi, black P (measured enthalpies usually start from red P or else from white P, which lies higher) and trigonal Se.", "No moments survive from a start with parallel spins.", "The band gap is indirect, from a point near k = (0.03, 0.13, 0) to Γ. At their nearest, the two edges' k-points lie 0.17 Å⁻¹ apart. The least direct gap lies at Γ. Here k is in the reciprocal axes of the conventional cell.", "Its band edges weren't searched for again with spin–orbit coupling, so its gap with that may be too wide."]}, "run_times": {"relaxation_and_ground_state": ["r²SCAN+rVV10 single point, 2 runs (20 atoms, 25 k-points, spin-polarised): 7 to 9 s each on 16 vCPUs.", "r²SCAN+rVV10 single point (20 atoms, 16 k-points): 12 s on 4 vCPUs (AMD EPYC).", "r²SCAN+rVV10 relaxation, 3 runs (20 atoms): from 5 s (16 k-points, 4 steps) to 12 s (98 k-points, 2 steps) on 16 vCPUs (AMD EPYC), summing to 29 s.", "r²SCAN+rVV10 single point with band energies, 3 runs (20 atoms, 25 k-points): from 7 s (bands at 19 k-points) to 13 s (bands at 41 k-points) on 16 vCPUs (AMD EPYC), summing to 30 s.", "r²SCAN+rVV10+SOC single point with band energies (20 atoms, 16 k-points, bands at 9 k-points): 18 s on 16 vCPUs (AMD EPYC).", "Together these used 26 vCPU-minutes."]}}